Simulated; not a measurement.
{"formula": "Na2AgRhF8", "space_group": "Cmmm", "property": "effective masses", "method": {"name": "r²SCAN without spin–orbit coupling or phonons, as the bare bands' conductivity masses, averaged over each edge's carriers at 300 K", "program": "The DFT code and BoltzTraP2 26.3.1"}, "notes": ["A carrier's mass is the harmonic mean over directions.", "The distance to the next band is the least at one k-point, among the states within 0.1 eV of the edge.", "The masses are averaged over magnetic domains.", "The moments are held in their order, which a real crystal may have lost at 300 K. Another order, even of nearly the same energy, can halve or double a heavy mass.", "Values are capped at 50 mₑ. A heavier mass is only rough, and the interpolation's noise can make it far too light.", "The remaining notes are on the crystal's structure and ground state.", "r²SCAN can choose the wrong magnetic order, or give one to a crystal that really has none."], "caution": "Some of these results are doubtful; see the notes after them.", "values": {"electron_mass_mₑ": 47, "electron_masses_by_direction_mₑ": {"along b": 31, "along a": 34, "along c": "over 50"}, "electron_density_of_states_mass_mₑ": 18, "effective_density_of_conduction_states_at_300_K_per_cm3": 2e+21, "distance_to_the_next_conduction_band_of_its_spin_eV": 0.68, "hole_mass_mₑ": 5.2, "hole_masses_by_direction_mₑ": {"along c": 2.0, "along a": 18, "along b": "over 50"}, "hole_density_of_states_mass_mₑ": 6.8, "effective_density_of_valence_states_at_300_K_per_cm3": 4.5e+20, "distance_to_the_next_valence_band_of_its_spin_eV": 0.11}, "structure": {"cell": {"a": 6.82, "b": 7.12, "c": 6.929}, "sites": [["Na", "4k", 0, 0, 0.2483], ["Ag", "2b", 0.5, 0, 0], ["Rh", "2c", 0.5, 0, 0.5], ["F", "4g", 0.2058, 0, 0], ["F", "4h", 0.2221, 0, 0.5], ["F", "8n", 0, 0.3188, 0.2935]], "relaxed_in": "r²SCAN", "starting_structure": "a calculated one from the Alexandria database"}, "ground_state": {"method": "r²SCAN", "program": "dft", "energy_above_hull_meV_per_atom": 19, "magnetic_order": "antiferromagnetic"}, "notes_on_the_results": {"notes": ["Electrons: 30.8 mₑ along b, 33.6 along a and 530 along c, with a harmonic mean of 46.8. Their density-of-states mass, with all bands and valleys, is 18.3 mₑ. At the edge's own wavevector, the next band of its spin lies 0.80 eV higher. Among the states within 0.1 eV of the edge, that vertical distance falls to about 0.68 eV.", "Holes: 1.97 mₑ along c, 17.9 along a and 65 along b, with a harmonic mean of 5.18. Their density-of-states mass, with all bands and valleys, is 6.83 mₑ. At the edge's own wavevector, the next band of its spin lies 0.21 eV lower. Among the states within 0.1 eV of the edge, that vertical distance falls to about 0.11 eV.", "The gap of these bands, 0.27 eV, is well under HSE06's, 2.05, so their edges may be other states than the real ones, or have other shapes.", "The magnetic cell is twice as large as the crystal's primitive cell. That folds the bands, so the next band can be the same one, brought from another wavevector.", "The remaining notes are on the crystal's structure and ground state.", "Without a U, the gap in r²SCAN of a compound with moments on an open d shell can be several times too narrow.", "The ground state leaves out spin–orbit coupling, which is strong on Rh, and can change or remove the moments, and with them the order and any gap."], "on_the_method": {"known_error": "We have no test on magnets or on bands as narrow as its electrons' and holes', whose masses depend strongly on the functional, and whose real carriers often hop as small polarons."}}, "run_times": {"this_property": ["r²SCAN single point with band energies, 5 runs (24 atoms, 256 k-points, spin-polarised): from 89 s (bands at 48 k-points) to 5.8 min (bands at 320 k-points) on 16 vCPUs (Intel Xeon), summing to 15 min.", "BoltzTraP2, band interpolation and Boltzmann transport (24 atoms, 8 bands, 364 irreducible k-points): 6 s on 4 vCPUs (AMD EPYC).", "Together these used 4.1 vCPU-hours."]}}